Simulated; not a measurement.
{"material": "amorphous SiO₂/largely crystalline HfO₂ with an oxide layer of 50% La and 50% Sr", "family": "dipole layers between amorphous silica and largely crystalline hafnia", "design": {"dopant": "La", "codopant": "Sr", "share": 50}, "added_cations_1e14_per_cm2": {"La": 3.63, "Sr": 3.63}, "method": "Learned potentials made this structure. NEP89 quenched the two films, and PET-MAD relaxed them, and then, with every mass set to 25 u, melted the middle of the stack at 5000 K, held it at 3200 K for 4.5 ps, cooled it to 1400 K in 9 ps and then to 100 K, and relaxed it. r²SCAN at 500 eV (PAW, Γ point, dipole correction) then relaxed it for up to 12 steps, towards 0.12 eV/Å. Atoms tagged 0 stayed where the potentials put them, and those tagged 2 moved as one body. The undoped stacks' and crystalline oxides' values were calculated beforehand in the DFT code, with the same PAW files. A threshold shift is the vacuum step of a blank, which is the same stack with a layer of HfO₂, less this stack's.", "check_against_measurements": "This method missed its check: for six elements, differences between mean shifts were 0.32 V off, where 0.25 was allowed and predicting no change gives 0.44. That supports a large change's direction, and not its size. The other quantities are unchecked. Measured with Sr alone, in other stacks: the most negative of five caps of unknown dose (Kirsch et al., Applied Physics Letters, 2008), whose shifts were 0.25 to 0.6 V in size (Sivasubramani et al., VLSI Symposium 2007).", "limits": "There is no silicon channel, gate metal or fixed charge, and the layer was put at the interface by hand. The potentials have no explicit long-range electrostatics. PET-MAD's energies favour large dipoles more than r²SCAN's do, so it probably exaggerates differences between layers. The slab's free faces can set its gap. The melt's height is fixed by an assumed volume for each oxide, which the added thickness mostly repeats.", "note": "This is one small glass. Its step scatters from glass to glass by 0.6 to 1.2 V, depending on the layer, so only the mean of many is a prediction. A state's shares are as the DFT code divides it among the atoms, and another division would give other shares.", "zero_of_the_shifts": "The blank only adds HfO₂ to HfO₂, which should shift nothing, yet its vacuum step lies 0.26 ± 0.05 V from that of the stack with no layer, for an unknown cause. So the zero of these shifts is unsure by about that much, and those from the blank were mostly more negative than the measured ones.", "threshold_shift_of_all_cells_V": {"mean": -0.976, "standard_error": 0.083, "cells": 127, "mean_from_the_stack_with_no_layer": -0.716}, "r2SCAN": {"vacuum_step_hafnia_less_silica_eV": -0.122, "slab_gap_eV": 3.87, "highest_filled_state_shares": {"O": 0.96, "Si": 0.0, "Hf": 0.04, "Sr": 0.0, "La": 0.0}, "lowest_empty_state_shares": {"O": 0.52, "Si": 0.03, "Hf": 0.23, "Sr": 0.03, "La": 0.19}, "threshold_shift_V": -1.802, "largest_force_left_eV_per_angstrom": 0.076, "dopants": {"La": {"effective_coordination_number": 5.29, "oxygen_bond_angstrom": 2.419, "share_of_its_oxygens_on_Si": 0.3, "share_of_its_oxygens_on_Hf": 0.74}, "Sr": {"effective_coordination_number": 6.31, "oxygen_bond_angstrom": 2.567, "share_of_its_oxygens_on_Si": 0.32, "share_of_its_oxygens_on_Hf": 0.68}}, "Si_O_Si_bridges": 45, "oxygens_on_one_Si": 6, "O_O_bonds": 0}, "structure_from_the_learned_potentials": {"cell_angstrom": [10.5, 10.5, 29.0], "elements": "O O O O O Si O Si O O O O Si O Si O Si O Si O O O O Si O Si Si Si O Si O O O Si O Si Si O Si Si O O Si O O Si O Si O O O O O O O Si Si O O O O Si O O O O O O Si O O Si O O O O Hf O Hf Hf Hf Hf O O O O O O O Hf O O O O O O Hf O Hf Hf O O O O O O Hf O O O O Hf O Hf O O O Hf O Hf O O O O Hf O O O O O Hf Hf Hf O O Hf Hf O O Hf O Hf Hf Hf Sr La O O O O O Sr O O La O La Sr O O La Sr", "tags": "111010001010100110011111111010010001111111010010001100111010000001000010112111222221212221211121221211112122112121212222221122122212111112112112111111111111111111", "positions_angstrom": [[3.72, 1.853, 10.041], [2.613, 7.781, 9.804], [6.86, 5.932, 12.25], [7.817, 4.798, 7.844], [10.338, 1.924, 14.052], [1.522, 1.25, 6.094], [5.402, 3.393, 7.588], [4.64, 0.647, 6.225], [6.37, 0.534, 12.357], [2.52, 8.545, 5.274], [4.127, 4.67, 9.639], [1.077, 5.396, 6.574], [4.254, 0.541, 9.23], [9.558, 6.74, 7.806], [8.636, 4.002, 6.688], [9.519, 0.906, 9.037], [2.514, 7.573, 11.415], [3.071, 0.876, 5.98], [10.462, 2.067, 8.447], [6.419, 8.362, 11.606], [0.055, 9.254, 13.478], [7.678, 6.733, 9.772], [3.716, 0.894, 12.501], [0.213, 4.209, 10.557], [1.092, 9.19, 16.349], [10.3, 8.459, 12.109], [6.462, 9.929, 11.143], [1.106, 8.886, 5.991], [8.89, 7.643, 12.028], [4.436, 5.568, 5.592], [0.708, 10.421, 5.531], [0.536, 2.904, 9.674], [4.964, 9.688, 5.591], [10.241, 6.297, 6.386], [1.336, 2.779, 5.488], [5.096, 0.746, 13.375], [3.202, 4.828, 10.953], [5.161, 2.199, 14.084], [3.065, 2.003, 11.53], [9.33, 0.21, 10.475], [3.477, 6.226, 11.722], [9.578, 5.07, 9.848], [2.011, 4.146, 6.12], [10.334, 9.494, 10.816], [1.316, 8.785, 7.618], [4.153, 4.334, 8.072], [1.503, 1.764, 11.854], [5.995, 3.208, 6.063], [0.04, 7.7, 5.608], [4.352, 5.691, 7.213], [10.218, 3.722, 12.04], [2.854, 1.357, 15.613], [7.597, 3.036, 5.958], [9.241, 5.176, 5.719], [2.872, 10.252, 9.082], [0.033, 2.146, 12.493], [7.513, 7.108, 11.368], [9.753, 3.099, 7.429], [5.232, 10.184, 10.166], [5.626, 4.54, 5.198], [3.855, 8.33, 7.513], [4.02, 8.399, 5.883], [4.667, 7.1, 5.147], [5.421, 1.825, 5.459], [1.115, 1.322, 7.639], [3.144, 8.635, 12.41], [2.792, 3.655, 7.474], [5.012, 0.698, 7.809], [2.661, 8.774, 8.535], [3.067, 4.83, 5.079], [3.553, 3.536, 11.897], [8.626, 5.834, 8.774], [6.882, 0.998, 17.338], [7.688, 3.447, 15.073], [2.337, 1.989, 23.92], [7.806, 3.279, 19.017], [5.178, 5.494, 16.534], [2.144, 5.835, 20.227], [7.586, 8.387, 23.493], [2.335, 5.8, 22.398], [0.586, 8.388, 23.496], [0.586, 3.136, 23.495], [7.586, 6.914, 22.105], [5.866, 5.477, 20.247], [0.585, 9.638, 21.911], [3.459, 8.069, 15.658], [0.587, 1.665, 22.105], [5.837, 7.242, 23.919], [0.587, 4.388, 21.913], [0.716, 10.132, 19.748], [9.334, 9.681, 23.866], [2.439, 0.461, 20.321], [2.141, 8.579, 19.171], [0.738, 0.993, 18.182], [9.335, 1.989, 23.919], [9.46, 0.727, 20.115], [4.087, 8.387, 23.496], [7.585, 1.664, 22.105], [4.153, 9.741, 19.744], [5.835, 5.8, 22.397], [5.462, 8.615, 18.846], [0.949, 6.407, 17.854], [9.274, 2.402, 16.93], [0.426, 3.872, 18.798], [2.336, 7.24, 23.921], [2.198, 3.599, 16.71], [5.835, 0.551, 22.395], [9.336, 7.24, 23.921], [5.682, 0.458, 20.265], [9.412, 5.763, 20.302], [4.084, 4.386, 21.914], [8.06, 7.01, 16.604], [7.585, 9.638, 21.909], [0.452, 6.871, 19.746], [4.084, 9.637, 21.912], [4.745, 4.946, 14.621], [2.333, 9.682, 23.869], [2.335, 0.552, 22.396], [0.586, 6.915, 22.106], [9.336, 0.552, 22.394], [5.836, 1.991, 23.92], [5.835, 4.432, 23.871], [3.195, 2.971, 19.015], [8.126, 8.979, 16.664], [7.586, 3.136, 23.496], [4.086, 1.664, 22.106], [9.974, 8.592, 19.545], [4.085, 6.913, 22.109], [7.584, 4.387, 21.912], [2.333, 4.431, 23.872], [7.136, 2.864, 16.945], [9.336, 5.801, 22.396], [7.587, 5.348, 19.458], [7.838, 10.127, 10.382], [3.76, 0.095, 17.945], [2.575, 1.631, 17.629], [2.236, 7.883, 17.214], [9.335, 4.43, 23.869], [1.904, 3.904, 14.125], [9.688, 2.416, 18.846], [5.836, 9.682, 23.869], [2.274, 4.675, 18.554], [3.428, 3.259, 15.037], [4.086, 3.136, 23.497], [9.596, 0.034, 15.614], [2.32, 9.76, 14.355], [9.4, 1.307, 11.665], [1.643, 4.932, 10.594], [5.098, 3.436, 16.758], [9.418, 6.016, 15.639], [0.955, 7.345, 11.8], [5.253, 2.979, 20.145], [7.009, 5.114, 17.411], [6.237, 7.049, 15.736], [6.622, 3.903, 13.309], [7.957, 7.126, 18.612], [7.593, 9.44, 19.266], [4.956, 7.383, 13.575], [3.564, 5.998, 17.571], [4.928, 9.948, 14.255], [10.473, 4.034, 15.406], [5.576, 9.569, 16.516]]}, "structure_after_r2SCAN": {"cell_angstrom": [10.5, 10.5, 29.0], "elements": "O O O O O Si O Si O O O O Si O Si O Si O Si O O O O Si O Si Si Si O Si O O O Si O Si Si O Si Si O O Si O O Si O Si O O O O O O O Si Si O O O O Si O O O O O O Si O O Si O O O O Hf O Hf Hf Hf Hf O O O O O O O Hf O O O O O O Hf O Hf Hf O O O O O O Hf O O O O Hf O Hf O O O Hf O Hf O O O O Hf O O O O O Hf Hf Hf O O Hf Hf O O Hf O Hf Hf Hf Sr La O O O O O Sr O O La O La Sr O O La Sr", "tags": "111010001010100110011111111010010001111111010010001100111010000001000010112111222221212221211121221211112122112121212222221122122212111112112112111111111111111111", "positions_angstrom": [[3.908, 1.777, 10.095], [2.66, 7.781, 9.799], [7.055, 5.906, 12.241], [7.817, 4.798, 7.844], [10.621, 1.871, 14.015], [1.522, 1.25, 6.094], [5.402, 3.393, 7.588], [4.64, 0.647, 6.225], [6.453, 0.549, 12.148], [2.52, 8.545, 5.274], [4.126, 4.68, 9.62], [1.077, 5.396, 6.574], [4.313, 0.462, 9.241], [9.558, 6.74, 7.806], [8.636, 4.002, 6.688], [9.539, 0.909, 9.045], [2.656, 7.591, 11.422], [3.071, 0.876, 5.98], [10.462, 2.067, 8.447], [6.54, 8.327, 11.623], [0.237, 9.299, 13.465], [7.727, 6.764, 9.766], [3.836, 0.958, 12.607], [0.247, 4.203, 10.549], [1.46, 9.123, 16.356], [10.455, 8.482, 12.122], [6.547, 9.851, 11.048], [1.106, 8.886, 5.991], [9.043, 7.657, 12.01], [4.436, 5.568, 5.592], [0.708, 10.421, 5.531], [0.573, 2.925, 9.634], [4.964, 9.688, 5.591], [10.241, 6.297, 6.386], [1.336, 2.779, 5.488], [5.32, 0.753, 13.311], [3.236, 4.827, 10.961], [5.542, 2.205, 13.978], [3.195, 1.992, 11.547], [9.413, 0.154, 10.464], [3.57, 6.216, 11.708], [9.58, 5.05, 9.854], [2.011, 4.146, 6.12], [10.468, 9.478, 10.786], [1.316, 8.785, 7.618], [4.153, 4.334, 8.072], [1.617, 1.732, 11.729], [5.995, 3.208, 6.063], [0.04, 7.7, 5.608], [4.352, 5.691, 7.213], [10.282, 3.653, 12.024], [3.3, 1.315, 15.586], [7.597, 3.036, 5.958], [9.241, 5.176, 5.719], [2.887, 10.254, 9.078], [0.175, 2.072, 12.45], [7.658, 7.112, 11.378], [9.753, 3.099, 7.429], [5.306, 9.999, 10.054], [5.626, 4.54, 5.198], [3.855, 8.33, 7.513], [4.02, 8.399, 5.883], [4.667, 7.1, 5.147], [5.421, 1.825, 5.459], [1.115, 1.322, 7.639], [3.352, 8.646, 12.375], [2.792, 3.655, 7.474], [5.012, 0.698, 7.809], [2.661, 8.774, 8.535], [3.067, 4.83, 5.079], [3.64, 3.533, 11.849], [8.626, 5.834, 8.774], [7.525, 0.916, 17.072], [8.219, 3.48, 15.051], [2.961, 1.89, 23.894], [8.369, 3.183, 18.966], [5.694, 5.384, 16.524], [2.752, 5.795, 20.194], [8.21, 8.288, 23.467], [2.959, 5.701, 22.372], [1.21, 8.289, 23.47], [1.21, 3.037, 23.469], [8.21, 6.815, 22.079], [6.469, 5.394, 20.221], [1.209, 9.539, 21.885], [3.81, 8.075, 15.564], [1.211, 1.566, 22.079], [6.461, 7.143, 23.893], [1.211, 4.289, 21.887], [1.315, 10.071, 19.723], [9.958, 9.582, 23.84], [3.042, 0.378, 20.298], [2.727, 8.564, 19.052], [1.329, 0.947, 18.168], [9.959, 1.89, 23.893], [10.058, 0.663, 20.084], [4.711, 8.288, 23.47], [8.209, 1.565, 22.079], [4.759, 9.698, 19.696], [6.459, 5.701, 22.371], [6.027, 8.556, 18.772], [1.452, 6.308, 17.859], [9.86, 2.387, 16.899], [1.016, 3.776, 18.816], [2.96, 7.141, 23.895], [2.737, 3.595, 16.668], [6.459, 0.452, 22.369], [9.96, 7.141, 23.895], [6.308, 0.371, 20.223], [10.012, 5.656, 20.283], [4.708, 4.287, 21.888], [8.516, 6.928, 16.586], [8.209, 9.538, 21.883], [1.015, 6.793, 19.764], [4.708, 9.538, 21.886], [5.142, 4.874, 14.628], [2.957, 9.583, 23.843], [2.959, 0.452, 22.37], [1.21, 6.816, 22.08], [9.96, 0.453, 22.368], [6.46, 1.892, 23.894], [6.459, 4.333, 23.845], [3.781, 2.965, 18.972], [8.549, 8.887, 16.704], [8.21, 3.037, 23.47], [4.71, 1.565, 22.08], [10.57, 8.522, 19.582], [4.71, 6.814, 22.083], [8.208, 4.288, 21.886], [2.957, 4.332, 23.846], [7.702, 2.813, 16.907], [9.96, 5.702, 22.37], [8.184, 5.251, 19.44], [7.946, 10.019, 10.317], [4.412, 0.162, 17.938], [3.146, 1.618, 17.604], [2.654, 7.81, 17.15], [9.959, 4.331, 23.843], [2.279, 3.835, 14.068], [10.274, 2.343, 18.82], [6.46, 9.583, 23.842], [2.834, 4.649, 18.528], [3.821, 3.237, 14.974], [4.71, 3.037, 23.471], [9.895, 0.047, 15.691], [2.593, 9.754, 14.37], [9.496, 1.239, 11.67], [1.67, 4.938, 10.619], [5.676, 3.335, 16.757], [9.909, 6.032, 15.587], [1.11, 7.362, 11.85], [5.817, 2.893, 20.12], [7.548, 5.075, 17.398], [6.678, 6.958, 15.69], [7.095, 3.855, 13.292], [8.573, 7.029, 18.607], [8.185, 9.319, 19.255], [5.169, 7.296, 13.594], [4.087, 5.978, 17.502], [5.244, 9.947, 14.189], [10.896, 4.014, 15.378], [6.066, 9.524, 16.436]]}, "run_times": ["melt and quench of 2 cells with the learned potential PET-MAD, 64 runs (162 atoms): 2,197 to 5,242 s each on 4 vCPUs (AMD EPYC, Intel Xeon).", "r²SCAN relaxation, 128 runs (162 atoms): 117 to 1,333 s each on 16 vCPUs (AMD EPYC, Intel Xeon).", "HSE06 single point, 4 runs (162 atoms): 443 to 691 s each on 16 vCPUs (AMD EPYC)."]}